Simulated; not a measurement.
{"formula": "Ba2CaCuMn2F14", "space_group": "C2/c", "property": "orbital make-up of the electronic states", "method": {"name": "r²SCAN+U (U = 3 eV on Cu and 1.7 eV on Mn), with Löwdin's projections of the states", "program": "our DFT code", "known_error": "In our tests on eleven compounds of Cr to Ni, VASP's U, which acts on other orbitals than our DFT code's, gave the d states 1 to 9 points more of the valence edge, in one made the lowest empty state another band's, and moved the d states' centre up by up to 0.4 eV and the anion's p down by up to 0.6 in the five where those were compared, while another choice of orbitals often changes a share by 10 to 60% of itself."}, "notes": ["Our DFT code projects the states on free atoms' orbitals, made orthogonal by Löwdin's method, and our own script averages over energy, so counts and shares are approximate.", "A shell's centre is the mean energy of the middle 80% of its filled states, over all its element's atoms, and its marks are the means around their 10% and 90% points. Its count includes its share of the bonds, so a formally empty shell has one too.", "What a shell has below the lowest energy that is counted, as in the 2s bands of N, O and F, is left out, so its count can be short.", "Energies are from the valence-band top, and states are counted down to −12 eV, or −17 for Ba 5p. A shell may have gaps between its marks, so its centre is a mean and needn't be a level. Weight in a distant band can pull a mark far out, and the centre too.", "The U lowers the filled states of the shell that it acts on and raises the empty ones, so these figures depend on its size.", "The shares of the highest filled and the lowest empty state are means over any states that are degenerate with them. Those within 0.3 eV can differ, since a flatter band nearby can outweigh that state.", "The rest of the states lies in shells that aren't named, such as most elements' outer s, or in no orbital, as between the atoms. Most metals' empty p shells aren't projected on, so their neighbours' counts and shares take in part of that weight.", "The empty d shells of Ba and Ca are projected on for the shares, and not for the counts.", "The d shells of Ba and Ca are wide enough to take in part of the neighbours' states, so their weight in the filled states can be too high.", "These states are calculated without spin–orbit coupling, which would split Ba 5p.", "The remaining notes are on the crystal's structure and ground state.", "In our tests on five chlorides and bromides, the gap in r²SCAN with a U was up to 1.5 eV too narrow. We have tested no fluoride, whose gap may be several eV too narrow.", "r²SCAN+U can choose the wrong magnetic order, or give one to a crystal that really has none.", "Where Cu is beyond divalent, the gap and the moments can be false: r²SCAN with a U gave both to LaCuO₃, whose films are paramagnetic metals (Wang et al., arXiv:2504.07369, 2025)."], "caution": "The crystal's structure or ground state is in some doubt; see the notes after the results.", "values": {"filled_shells": {"Ba 5p": {"electrons_per_atom": 6.0, "centre_eV": -10.47, "lower_mark_eV": -10.6, "upper_mark_eV": -9.5}, "Cu 3d": {"electrons_per_atom": 9.1, "centre_eV": -3.18, "lower_mark_eV": -5.6, "upper_mark_eV": -1.4}, "Mn 3d": {"electrons_per_atom": 4.8, "centre_eV": -3.69, "lower_mark_eV": -5.8, "upper_mark_eV": -0.8}, "F 2p": {"electrons_per_atom": 5.7, "centre_eV": -3.59, "lower_mark_eV": -5.4, "upper_mark_eV": -2.2}}, "shares_within_0.3_eV_of_the_valence_band_top_percent": {"Mn 3d": 50, "F 2p": 44, "Cu 3d": 2, "the rest": 3}, "shares_within_0.3_eV_of_the_conduction_band_bottom_percent": {"Mn 3d": 63, "F 2p": 31, "Ba 5d": 1, "Cu 3d": 1, "the rest": 4}, "shares_of_the_highest_filled_state_percent": {"Mn 3d": 47, "F 2p": 45, "Cu 3d": 5, "the rest": 3}, "shares_of_the_lowest_empty_state_percent": {"Mn 3d": 63, "F 2p": 30, "Ba 5d": 1, "the rest": 5}, "other_spins_edge_below_the_valence_band_top_eV": 1.23, "other_spins_edge_above_the_conduction_band_bottom_eV": 1.99, "top_and_bottom_have_opposite_spins": false}, "structure": {"cell": {"a": 13.663, "b": 5.392, "c": 14.866, "beta": 93.47}, "sites": [["Ba", "8f", 0.1887, 0.4425, 0.125], ["Ca", "4e", 0, 0.9276, 0.25], ["Cu", "4a", 0, 0, 0], ["Mn", "8f", 0.1215, 0.4829, 0.3777], ["F", "8f", 0.005, 0.4258, 0.6569], ["F", "8f", 0.0533, 0.0707, 0.1181], ["F", "8f", 0.0827, 0.2879, 0.4906], ["F", "8f", 0.1216, 0.22, 0.2943], ["F", "8f", 0.1366, 0.2351, 0.9537], ["F", "8f", 0.1609, 0.2756, 0.7725], ["F", "8f", 0.2496, 0.082, 0.5915]], "relaxed_in": "r²SCAN+U (U = 3 eV on Cu and 1.7 eV on Mn)", "starting_structure": "a calculated one from the Materials Project"}, "ground_state": {"method": "r²SCAN+U", "program": "our DFT code", "energy_above_hull_meV_per_atom": 0, "magnetic_order": "ferrimagnetic", "kind_of_order_is_decided_in_this_method": false}, "notes_on_the_results": {"notes": ["The highest energy at which Ba 5p holds most of the states is −10.35 eV, and the next band begins 3.95 eV above that.", "The remaining notes are on the crystal's structure and ground state.", "The magnetic order is undecided, since the lowest states are too close to rank with confidence.", "The electrons with a U may settle in several states, and this is the lowest that a search found in this cell."]}, "run_times": {"this_property": ["Our DFT code, r²SCAN+U single point with density of states, 2 runs (40 atoms, 75 k-points, 484-point k-mesh for the density of states, spin-polarised): 5.6 to 6.2 min each on 16 vCPUs (AMD EPYC).", "Of these, the runs added for the analysis of the shells (methods run: r²SCAN+U) used 89 vCPU-minutes.", "Of these, the runs added for the analysis of the band edges (methods run: r²SCAN+U) used 98 vCPU-minutes.", "A calculation may also rest on runs that weren't added for it."]}}